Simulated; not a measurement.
{"step": "CH3CH2CH2CH2* → CH3CH2CH2CH* + H*", "face": "Ir(100)", "about": "Part of a network of reactions for the thermal atomic layer deposition of Ir on itself. The slab was cut from the crystal at rev-vdW-DF2's lattice (a = 3.859 Å), and is 7.7 Å thick, with its lowest 60% of atoms held. In rev-vdW-DF2 its surface energy is 22% above that of the lowest face that was tried, (111). In rev-vdW-DF2's tests of this slab with Cl, CO and an adatom, a finer k-mesh than the energies' moved an energy of adsorption by up to 0.009 eV (0.5%), a wider cell (where the site was the same) by 0.02 eV (0.9%), and more held layers by 0.06 eV (3.3%), where the percentages are of those energies' mean size. This face is as it was cut. A real clean Ir(100) takes on a denser, nearly hexagonal top layer, which many adsorbates undo, and which wasn't calculated.", "method": "Plane-wave PAW DFT in our DFT code. rev-vdW-DF2 made the structures and vibrations, from starts that learned potentials proposed, and r²SCAN+rVV10, optB88-vdW and RPBE are single points on those structures. optB88-vdW is close kin to rev-vdW-DF2, so their agreement shows little, and RPBE has no dispersion, so it binds large fragments too weakly. A star marks what is adsorbed. Each fragment is alone in its cell on a clean face, where a film that grows is crowded and rough. Energies are electronic, with no zero-point energy unless they say so. The slab is Ir80, with its lowest 48 atoms held, in a cell of 1.19 nm² by 27.5 Å, with a dipole correction. Its k-mesh is 2×2 shifted for structures and 3×3 shifted for energies, which are extrapolated from a Gaussian smearing of 0.2 eV. Each energy had a search for lower electronic states. rev-vdW-DF2's also tested for a magnet, and the other methods have spin only where it found one. Wavenumbers are with the slab held still, so by the reduced mass the stretch of a bond to one of its atoms is too low, by up to about half where that atom is much the lighter. Reactants and products are each at their lowest found, and apart, from runs that aren't among those timed here. Atoms count as bonded within 1.22 times the sum of their covalent radii plus 0.1 Å, and hollows of different stacking aren't told apart.", "search": "The learned potential PET-MAD began 18 scans and 40 guesses with the bonds half made, and refined the lowest, which it also tried at 24 other places. Another learned potential climbed from 32 copies of the lowest tops. DFT tried 3 of the lowest paths, and a lower one may exist. Moves between sites and conformers are taken to be faster than the step. One calculator jumped between all these structures, which is the likely cause of any warning on its trajectory's energy.", "known_errors": ["Against 15 barriers of small molecules on Ru, Rh, Ir and NiAl, derived from measurements (three are those of functionals that match molecular beams, one of them RPBE), the mean absolute error was 0.41 eV (46% of the mean size) in rev-vdW-DF2, 0.50 (55%) in r²SCAN+rVV10, 0.35 (39%) in optB88-vdW and 0.16 (18%) in RPBE. On average rev-vdW-DF2 put the 7 from the gas 0.56 eV (77%) too low, the 5 splittings on the surface 0.29 eV (31%) too low and the 3 recombinations 0.28 eV (22%) too high. In rev-vdW-DF2, 29 differences between them of over 0.2 eV (0.87 on average) were 58% off, and 86% had the right sign. So rev-vdW-DF2 missed our pass mark (0.2 eV and 25%, with differences under 50% off and 85% right in sign). RPBE met it. Trends between faces are barely tested. No measured case had a halogen, a precursor or a large ligand, or was on Mo or a silicide.", "A random 162 steps were searched again on PET-MAD alone, about three times as hard and from another seed. In rev-vdW-DF2 its top was over 0.1 eV lower (about 14% of a typical barrier) in 24, and that much higher in 11. Only 10 of the lower ones were converged saddles that lead to the products, and those were at most 0.5 eV lower.", "As a test of the program alone, VASP made r²SCAN+rVV10 single points on the same structures for 1099 steps of smaller fragments without spin. Its barriers differed from our DFT code's by a mean 0.004 eV (0.6% of their mean size), and by at most 0.03."], "outcome": "The top is a saddle that was converged on DFT's forces, with a negative curvature along its mode. DFT relaxations from its two sides gave the structures before and after it. Those could stop at 0.05 eV/Å, so either may be a shelf and no true minimum.", "top_above_the_reactants_eV": {"rev-vdW-DF2": 0.18, "r²SCAN+rVV10": 0.14, "optB88-vdW": 0.25, "RPBE": 0.12, "range": "0.13 eV, 75% of their mean size (0.11 eV without RPBE)"}, "reaction_energy_eV": {"rev-vdW-DF2": -0.42, "r²SCAN+rVV10": -0.51, "optB88-vdW": -0.34, "RPBE": -0.46, "range": "0.17 eV, 39% of their mean size (0.17 eV without RPBE)", "signs": "agree"}, "rates": {"about": "By transition-state theory, at kT/h over the highest in free energy of the top and the two sides, with no tunnelling, diffusion or count of equivalent paths. Where two fragments meet, a constant is per site, and is to be multiplied by both coverages. The adsorbate's atoms vibrate harmonically on a rigid slab, with imaginary modes and those under 50 cm⁻¹ raised to that, which understates the entropy of what is loosely bound.", "°C": [200, 300, 400], "forward": {"rev-vdW-DF2_zero_point_change_to_the_top_eV": -0.08, "rev-vdW-DF2_prefactor_over_the_top_at_300_°C_per_s": "1.1e+13", "log10_rate_constant_per_s": {"rev-vdW-DF2": [11.9, 12.2, 12.3], "r²SCAN+rVV10": [12.4, 12.5, 12.7], "optB88-vdW": [11.1, 11.5, 11.8], "RPBE": [12.6, 12.7, 12.8], "range": [1.5, 1.2, 1.0], "range_without_RPBE": [1.3, 1.0, 0.9]}}, "backward": {"rev-vdW-DF2_zero_point_change_to_the_top_eV": 0.01, "rev-vdW-DF2_prefactor_over_the_top_at_300_°C_per_s": "1.0e+13", "log10_rate_constant_per_s": {"rev-vdW-DF2": [6.5, 7.7, 8.5], "r²SCAN+rVV10": [6.0, 7.2, 8.1], "optB88-vdW": [6.5, 7.7, 8.5], "RPBE": [6.7, 7.9, 8.7], "range": [0.7, 0.7, 0.6], "range_without_RPBE": [0.5, 0.5, 0.4]}}}, "in_rev-vdW-DF2": {"apart": {"CH3CH2CH2CH2*": "C to 1 Ir", "CH3CH2CH2CH*": "C to 2 Ir", "H*": "H to 2 Ir"}, "along_the_path": {"before": {"eV_against_the_top_on_the_structures_mesh": -0.09, "parting_C1–H2_Å": 1.21, "bonded": "C to 2 Ir; H to 1 Ir"}, "top": {"eV_against_the_top_on_the_structures_mesh": 0.0, "parting_C1–H2_Å": 1.52, "bonded": "C to 2 Ir; H to 1 Ir"}, "after": {"eV_against_the_top_on_the_structures_mesh": -0.59, "parting_C1–H2_Å": 2.86, "bonded": "C to 2 Ir; H to 2 Ir"}}, "at_the_top": {"bonds_to_the_slab_Å": {"C1–Ir(s)": [2.07, 2.27], "H2–Ir(s)": [1.65]}, "own_bonds_Å": {"C1–C4": 1.52, "C4–C7": 1.53, "C7–C10": 1.53}, "bader_charge_e": -0.08, "bader_charges_e": {"C1": -0.23, "C4": 0.04, "C7": 0.05, "C10": 0.03}, "work_function_eV": {"clean": 5.81, "with_it": 5.22}, "d_band_centre_of_the_bonded_atoms_when_clean_eV": -2.02, "largest_move_of_a_slab_atom_Å": 0.13, "wavenumbers_cm-1": "684i 39 40 89 116 173 223 247 323 417 490 551 722 840 878 976 1001 1028 1056 1071 1176 1223 1251 1270 1312 1363 1392 1431 1447 1452 1992 2810 2898 2916 2943 2946 2951 3003 3014", "structure_Å": "C1 0.00 0.00 1.76; H2 -0.06 1.52 1.77; H3 -0.99 -0.06 2.24; C4 1.11 -0.17 2.79; H5 1.06 0.66 3.53; H6 2.10 -0.08 2.30; C7 1.00 -1.51 3.52; H8 0.02 -1.57 4.03; H9 1.01 -2.32 2.77; C10 2.14 -1.70 4.52; H11 2.15 -0.90 5.28; H12 3.11 -1.69 4.01; H13 2.04 -2.66 5.05; Ir(s) 0.04 -1.18 0.06; Ir(s) 0.04 1.57 0.13"}}, "run_times": ["a search for a fragment's poses with the learned potential PET-MAD (93 atoms): 519 s on 16 vCPUs (AMD EPYC).", "a search for a step's saddles with the learned potential PET-MAD (93 atoms): 846 s on 16 vCPUs (Intel Xeon).", "rev-vdW-DF2 search for a saddle and its ends in our DFT code, with the learned potential PET-MAD choosing the steps (93 atoms): 1,490 s on 16 vCPUs (AMD EPYC).", "rev-vdW-DF2 relaxation of a slab in our DFT code (80 atoms): 58 s on 16 vCPUs (Intel Xeon).", "rev-vdW-DF2 single point on a slab in our DFT code, with a search for lower electronic states, 3 runs (80 to 93 atoms): 70 to 650 s each on 16 vCPUs (AMD EPYC, Intel Xeon).", "r²SCAN+rVV10 single point on a slab in our DFT code, with a search for lower electronic states, 2 runs (80 to 93 atoms): 261 to 355 s each on 16 vCPUs (AMD EPYC, Intel Xeon).", "optB88-vdW single point on a slab in our DFT code, with a search for lower electronic states, 2 runs (80 to 93 atoms): 65 to 89 s each on 16 vCPUs (AMD EPYC).", "RPBE single point on a slab in our DFT code, with a search for lower electronic states, 2 runs (80 to 93 atoms): 49 to 98 s each on 16 vCPUs (AMD EPYC).", "searches for saddles and their ends with a learned potential, and not DFT (93 atoms): 15 s on one shared H100.", "rev-vdW-DF2 force constants of an adsorbate by finite differences in our DFT code, 3 runs (93 atoms): 579 to 926 s each on 16 vCPUs (AMD EPYC, Intel Xeon)."]}